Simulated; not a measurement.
{"formula": "Mg2Ga2Se5", "space_group": "P-3m1", "property": "Seebeck coefficient against doping and temperature", "of": {"carriers": "electrons"}, "method": {"name": "Boltzmann equation at a constant relaxation time, on HSE06's bands with spin–orbit coupling, as our own script fitted them to its levels and r²SCAN's", "program": "The DFT code and BoltzTraP2 26.3.1", "known_error": "In our tests on 16 doped crystals with gaps under 1 eV in r²SCAN, it missed 66 measured coefficients by 20 μV/K in the median, and nine in ten by under 70. Our checks add no k-points between the lines that a note describes, so a value can occasionally be off by several times what they show, above all where many bands cross near an edge, as in a supercell."}, "notes": ["Each mass is that of one parabolic band with as many electrons and the same conductivity or Seebeck coefficient.", "The values without an axis are for grains of all orientations side by side.", "While one sign of carrier conducts, the coefficient depends on how the relaxation time changes with energy, and not on its length. The second set of values has scattering in proportion to the density of states, which in doped crystals missed measurements by more, nearly always falling short, and sometimes had the wrong sign.", "Doping only moves the Fermi level in the static crystal's bands, which is crude at 10²¹ per cm³. Phonon drag and polarons are left out, and whether the crystal can be so doped or so heated isn't calculated."], "caution": "Some of these results are doubtful; see the notes after them.", "structure": {"cell": {"a": 3.881, "c": 16.001}, "sites": [["Mg", "2d", "1/3", "2/3", 0.0995], ["Ga", "2d", "1/3", "2/3", 0.6696], ["Se", "1a", 0, 0, 0], ["Se", "2d", "1/3", "2/3", 0.3978], ["Se", "2d", "1/3", "2/3", 0.8137]], "relaxed_in": "r²SCAN+rVV10", "starting_structure": "a calculated one, made by putting other elements into a structure from the Materials Project or the Crystallography Open Database and relaxing it with the learned potential PET-OMat"}, "values": {"net_doping_per_cm3": [1e+18, 1e+19, 1e+20, 1e+21], "seebeck_coefficient_microvolt_per_K": {"300 K": [-261, -100, -26, null], "600 K": [-354, -171, -51, null], "900 K": [-411, -222, -83, null]}, "seebeck_coefficient_with_scattering_by_density_of_states_microvolt_per_K": {"300 K": [-213, -62, -18, null], "600 K": [-296, -117, -29, null], "900 K": [-349, -162, -37, null]}, "seebeck_coefficient_by_axis_microvolt_per_K": {"a": {"300 K": [-263, -102, -28, null], "600 K": [-358, -176, -56, null], "900 K": [-418, -230, -88, null]}, "c": {"300 K": [-255, -91, 1, null], "600 K": [-335, -148, -9, null], "900 K": [-379, -186, -35, null]}}, "conductivity_over_relaxation_time_1e18_per_ohm_m_s": {"300 K": [0.17, 1.6, 11, null], "600 K": [0.16, 1.5, 11, null], "900 K": [0.15, 1.4, 11, null]}, "conductivity_over_relaxation_time_by_axis_1e18_per_ohm_m_s": {"a": {"300 K": [0.2, 1.9, 15, null], "600 K": [0.19, 1.9, 15, null], "900 K": [0.18, 1.8, 15, null]}, "c": {"300 K": [0.11, 0.98, 3.1, null], "600 K": [0.094, 0.84, 3.1, null], "900 K": [0.076, 0.69, 3.0, null]}}, "undoped_seebeck_coefficient_microvolt_per_K": {"600 K": -834, "900 K": -577}, "undoped_seebeck_coefficient_with_scattering_by_density_of_states_microvolt_per_K": {"600 K": -1044, "900 K": -701}, "undoped_seebeck_coefficient_by_axis_microvolt_per_K": {"a": {"600 K": -777, "900 K": -547}, "c": {"600 K": -1101, "900 K": -740}}, "undoped_conductivity_over_relaxation_time_1e18_per_ohm_m_s": {"600 K": 2.4e-05, "900 K": 0.0023}, "undoped_conductivity_over_relaxation_time_by_axis_1e18_per_ohm_m_s": {"a": {"600 K": 2.9e-05, "900 K": 0.003}, "c": {"600 K": 1.2e-05, "900 K": 0.0011}}, "undoped_carriers_of_each_sign_per_cm3": {"600 K": 130000000000000.0, "900 K": 1.4e+16}, "fermi_level_above_the_conduction_band_bottom_eV": {"300 K": [-0.01, 0.09, 0.38, null], "600 K": [-0.08, 0.07, 0.37, null], "900 K": [-0.18, 0.02, 0.35, null]}, "conductivity_mass_in_electron_masses": {"300 K": [0.16, 0.17, 0.25, null], "600 K": [0.18, 0.19, 0.25, null], "900 K": [0.19, 0.2, 0.26, null]}, "seebeck_mass_in_electron_masses": {"300 K": [0.16, 0.17, 0.18, null], "600 K": [0.17, 0.17, 0.19, null], "900 K": [0.18, 0.18, 0.21, null]}, "highest_power_factor_over_relaxation_time_1e10_W_per_m_K2_s": {"300 K": 1.7, "600 K": 4.6, "900 K": 9.5}, "doping_at_that_power_factor_per_cm3": {"300 K": 6e+18, "600 K": 2e+19, "900 K": 2e+20}, "seebeck_coefficient_at_that_power_factor_microvolt_per_K": {"300 K": -131, "600 K": -136, "900 K": -74}, "with_a_coefficient_of_at_least_100_microvolt_per_K": {"highest_power_factor_over_relaxation_time_1e10_W_per_m_K2_s": {"900 K": 8.2}, "doping_at_that_power_factor_per_cm3": {"900 K": 3e+19}, "seebeck_coefficient_at_that_power_factor_microvolt_per_K": {"900 K": -139}}, "gap_of_these_bands_eV": 1.24}, "ground_state": {"method": "r²SCAN+rVV10", "program": "dft", "energy_above_hull_meV_per_atom": 8, "magnetic_order": "none"}, "notes_on_the_results": {"notes": ["The bands are r²SCAN's, corrected by a fit to HSE06's own levels at 35 k-points. Near the edges the fit misses a point that is left out of it by about 2 meV, on average.", "The bands have a gap of 1.24 eV, against a gap of 0.83 eV in r²SCAN with spin–orbit coupling.", "The sums count the calculated bands' states within 1.2 eV of the band edges, with BoltzTraP2's limit on the Fermi function's argument (fd._FD_XMAX) set to 60. For the second set, our script finds the mean squared velocity at each energy in bins of 0.005 meV, on up to eight randomly shifted k-meshes.", "BoltzTraP2 interpolated the bands from 657 k-points that symmetry leaves distinct, and misses further points near the edges by about 1 meV. The crystal's lattice planes lie up to 16.0 Å apart, so each k-point near a band edge was put on a line of 16 across the zone, at right angles to those planes. As a check, the sums were repeated with lines of half as many, and with a Fourier series that is smoother from one line to the next, each time with other random shifts. That changes the given tables of Seebeck coefficients and conductivities by 1% or less, with a coefficient's size taken as at least 86 μV/K and at most 500.", "The undoped values hang on the gap, and the coefficient above all on the assumption that electrons and holes have the same relaxation time. At 600 and 900 K they hold only for a perfect crystal, since a real one's defects can outnumber so few carriers. At 300 K so few carriers cross the gap that they aren't given.", "A null Seebeck coefficient at one doping is where the Fermi level would lie over 0.5 eV beyond the gap, which wasn't calculated.", "The highest power factor is sought among the dopings of 10¹⁷ to 10²¹ per cm³ that give the coefficient the carriers' own sign, and leave the Fermi level within 0.5 eV of the gap. At 900 K it is still rising at one of those limits. At 900 K its coefficient is under 100 μV/K in size, so the carriers' own conduction of heat would leave a poor thermoelectric.", "The remaining notes are on the crystal's structure and ground state.", "At its size, the gap in r²SCAN+rVV10 is typically 20 to 40% too narrow, by our tests, and can be under half the real one."]}, "run_times": {"this_property": ["r²SCAN single point, 2 runs (9 atoms): 8 s (72 k-points) and 9 s (225 k-points) on 4 vCPUs (Intel Xeon).", "r²SCAN single point with band energies (9 atoms, 144 k-points, bands at 95 k-points): 5 s on 16 vCPUs (AMD EPYC).", "r²SCAN single point with band energies (9 atoms, 144 k-points, bands at 4 k-points): 7 s on 4 vCPUs (Intel Xeon 6975P-C).", "r²SCAN+SOC single point with band energies, 6 runs (9 atoms, 144 k-points): from 8 s (bands at 3 k-points) to 17 s (bands at 67 k-points) on 16 vCPUs (AMD EPYC), summing to 71 s.", "Gaussian-process model of a hybrid's correction to the bands, 3 runs: 1 s each on 4 vCPUs (AMD EPYC), summing to 3 s.", "HSE06+SOC single point with band energies, 2 runs (9 atoms, 25 k-points, light settings): 1.9 min (bands at 12 k-points) and 2.4 min (bands at 18 k-points) on 16 vCPUs (AMD EPYC).", "r²SCAN+SOC single point with band energies, 5 runs (9 atoms, 144 k-points): from 37 s to 71 s (both of those: bands at 114 k-points) on 16 vCPUs (Intel Xeon), summing to 4.5 min.", "BoltzTraP2, band interpolation and Boltzmann transport, 3 runs (9 atoms, 9 bands): from 44 s to 71 s (both of those: 657 irreducible k-points) on 4 vCPUs (Intel Xeon), summing to 2.8 min.", "Together these used 2.9 vCPU-hours."]}}